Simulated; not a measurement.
{"material": "amorphous Si₇₈Al₂₂ oxide", "family": "silicate glasses and oxynitrides", "design": {"base": "Si", "second": "Al", "second_percent": 22, "third": null, "third_percent": 0, "fourth": null, "fourth_percent": 0, "nitrogen": 0}, "nominal_atomic_percent": {"Al": 7.61, "O": 65.4, "Si": 26.99}, "method": "The learned potential PET-MAD-S 1.6 cooled 6 melts of about 103 atoms (starting temperature 4100 to 4500 K) at 91 to 99 K/ps, with its pressure corrected to DFT's, to 45% of their starting temperature, and then to 300 K in a few ps. r²SCAN+rVV10 then relaxed each glass's atoms and volume at 0 K. Springs kept the hot anions from pairing. So fast a quench leaves more disorder than a real glass has, and the composition may really crystallise or unmix. VASP then calculated the cells in r²SCAN+rVV10 at one k-point, without spin. A cell counts as relaxed if no force is over 0.15 eV/Å. A learned potential proposes how the ions follow a strain or a field, and directions in which it slides are pinned. That can leave one cell's modulus a fifth too high. The moduli are Voigt's averages, an upper bound. Neighbours are counted within 1.32 times the cation's usual distance to its three nearest anions, and their means are over the cations. The mean bond length averages each kind of bond's median. The formation energy is from the elements' crystals and molecules, whose runs had their own cutoff and k-meshes, with no correction. The electrons' responses are plain r²SCAN's. The spectrum is of independent electrons on a finer mesh, with the empty bands raised by HSE06's shift. Tauc's line is fitted where α is 30,000 to 200,000 per cm, and no gap is given where it ends well below the cells' lowest transitions. The index is at 633 nm, from ε∞ in a finite field, with that spectrum's dispersion.", "check_against_measurements": {"summary": "Against measurements on dense films and bulk glasses of oxides and oxynitrides, this method's mean error, and its root-mean-square error in a change, were: density 1% low and 5% (45 cases); Young's modulus 18% low and 21% (29 cases); index 1% high and 3% (34 cases); dielectric constant κ 3% low and 37% (76 cases); Tauc gap 13% low and 23% (31 cases, and 1 with no value). Over amorphous materials of all sorts, they were 1% high and 2% for 50 bond lengths, and 1% high and 13% for 53 coordination numbers. No formation energy or thermal conductivity was compared.", "properties": {"density": {"bar": "met", "least_change_taken_as_resolved": "12%"}, "Young's modulus": {"bar": "missed, with an error in a change of 21% (23% among films), against a bar of 11% and 64% for predicting no change", "least_change_taken_as_resolved": "26%"}, "refractive index": {"bar": "missed, with an error in a change of 4.1% among films, against a bar of 3.5% and 19% for predicting no change", "least_change_taken_as_resolved": "7%"}, "dielectric constant κ": {"bar": "missed, with an error in a change of 37% (45% among films), against a bar of 15% and 90% for predicting no change", "least_change_taken_as_resolved": "57%"}, "Tauc gap": {"bar": "missed, with an error in a change of 23%, against a bar of 9% and 39% for predicting no change", "least_change_taken_as_resolved": "26%"}, "mean bond length": {"bar": "missed, with an error in a change of 2.7% among films, against a bar of 2% and 22% for predicting no change", "least_change_taken_as_resolved": "4%"}, "mean coordination number": {"bar": "missed, with an error in a change of 13% (15% among films), against a bar of 10% and 69% for predicting no change", "least_change_taken_as_resolved": "17%"}}}, "density_g_per_cm3": {"mean": 2.358, "standard_error": 0.027, "cells": 6}, "youngs_modulus_gpa": {"mean": 78.571, "standard_error": 2.621, "cells": 6}, "refractive_index": {"mean": 1.499, "standard_error": 0.008, "cells": 4}, "static_dielectric_constant": {"mean": 4.404, "standard_error": 0.117, "cells": 4}, "tauc_gap_ev": {"mean": 6.899, "standard_error": 0.12, "cells": 4}, "mean_coordination": {"mean": 4.014, "standard_error": 0.016, "cells": 6}, "mean_bond_length_angstrom": {"mean": 1.648, "standard_error": 0.003, "cells": 6}, "formation_energy_ev_per_atom": {"mean": -2.998, "standard_error": 0.006, "cells": 6}, "reuss_lower_bound_on_youngs_modulus_gpa": 73.892, "neighbours": {"Al": {"O": {"number": 4.062, "median_distance_angstrom": 1.749}}, "O": {"Al": {"number": 0.483, "median_distance_angstrom": 1.749}, "Si": {"number": 1.644, "median_distance_angstrom": 1.619}}, "Si": {"O": {"number": 4.0, "median_distance_angstrom": 1.619}}}, "spectrum": {"note": "Near and below the gap it includes the defect states that so fast a quench leaves.", "photon_energy_ev": [5.9, 6.4, 6.9, 7.4, 7.9, 8.4, 8.9, 9.4, 9.9], "epsilon_2": [0.0, 0.002, 0.022, 0.056, 0.145, 0.257, 0.409, 0.621, 0.849]}, "notes_on_the_results": {"remarks": ["HSE06's highest filled and lowest empty levels at Γ, which may be a defect's, lie 6.00, 6.36, 6.16, 6.45 eV apart in the cells. It puts the six levels on each side of the gap 1.14 eV further apart, on average, than r²SCAN does.", "Tauc's line is fitted to the cells' mean r²SCAN spectrum of independent electrons, raised by that much, where α is 30,000 to 200,000 cm⁻¹. α first reaches 10,000 cm⁻¹ at 7.30 eV and 100,000 cm⁻¹ at 8.90 eV.", "The cells' own indices are 1.524, 1.490, 1.490, 1.493, and those cells' mean density is 2.362 g/cm³."]}, "run_times": ["melt and quench on the learned potential PET-MAD-S 1.6, 2 runs (101 to 104 atoms): 3,274 to 3,720 s each on 4 vCPUs (Intel Xeon).", "r²SCAN+rVV10 relaxation in VASP, 6 runs (101 to 104 atoms): 225 to 570 s each on 16 vCPUs (AMD EPYC, Intel Xeon).", "r²SCAN response to a field in VASP, 4 runs (101 to 104 atoms): 794 to 2,216 s each on 16 vCPUs (AMD EPYC, Intel Xeon).", "r²SCAN response to a field in VASP (again, by damped steps, as the Born charges had missed their sum rule), 3 runs (101 to 104 atoms): 963 to 2,648 s each on 16 vCPUs (AMD EPYC, Intel Xeon).", "r²SCAN+rVV10 force constants in VASP, 4 runs (101 to 104 atoms): 463 to 755 s each on 16 vCPUs (AMD EPYC, Intel Xeon).", "r²SCAN+rVV10 elastic constants in VASP, 6 runs (101 to 104 atoms): 578 to 1,223 s each on 16 vCPUs (AMD EPYC, Intel Xeon).", "HSE06 levels in VASP, 4 runs (101 to 104 atoms): 112 to 204 s each on 16 vCPUs (AMD EPYC, Intel Xeon).", "r²SCAN optical spectrum in VASP, 4 runs (101 to 104 atoms): 370 to 792 s each on 16 vCPUs (AMD EPYC, Intel Xeon).", "melt and quench on the learned potential PET-MAD-S 1.6 (with VASP's single points, to correct its pressure), 4 runs (101 to 104 atoms): 5,660 to 9,640 s each on 4 vCPUs (AMD EPYC)."]}